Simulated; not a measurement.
{"formula": "CuPd2S4", "space_group": "Cmmm", "property": "relaxed structure and formation energy", "method": {"name": "r²SCAN", "program": "dft", "known_error": "On compounds other than oxides and halides in our tests, it missed measured formation enthalpies by 0.06 eV per atom and volumes by 1.6% on average. Its competing phases and elements may have used any of our builds. Put on one zero, their energies agreed within 0.13 meV per atom in nine of ten, but about one magnetic run in fifty ended in another state."}, "notes": ["A learned potential took the relaxation's first steps, and DFT finished it. No distortion of lower symmetry was looked for, except any that an order of spins or orbitals brings, so the crystal may be unstable against one.", "The hull is built from a list of measured and predicted phases of these elements, in the same method. Most of those were relaxed by a learned potential and then loosely by DFT, which in a few left the potential's cell as it was.", "In our tests the cohesive energies of 22 transition metals missed by 0.4 eV per atom on average, and a compound carries its elements' errors in proportion.", "A label such as Pd1 counts that element's sites, in the structure's order.", "Our list of phases has no other structure of this formula, so none was compared.", "r²SCAN puts Cu's and Ag's filled d levels too high, so such a compound's gap is typically 0.6 to 1.1 eV too narrow, and can close."], "caution": "Some of these results are doubtful; see the notes after them.", "values": {"formation_energy_eV_per_atom": -0.331, "energy_above_hull_meV_per_atom": 34, "cohesive_energy_eV_per_atom": 3.75, "band_gap_eV": 0.0, "states_at_fermi_level_per_eV_per_atom": 0.18, "unenhanced_sommerfeld_coefficient_mJ_per_K2_per_mol_of_atoms": 0.41, "density_g_per_cm3": 5.44, "volume_Å3_per_atom": 17.63, "magnetic_order": "none", "dimensions_of_bonding": 3, "is_polar": false, "nearest_neighbours_Å": {"Cu–S": 2.25, "Pd–S": 2.37}, "neighbours": {"Cu": "4 S (2 at 2.25 and 2 at 2.31 Å) [CuS₄ tetrahedron, angles 96 to 112°]", "Pd1": "6 S (4 at 2.37 and 2 at 2.60 Å) [PdS₆ octahedron, angles 84 to 96°]", "Pd2": "6 S (2 at 2.39, 2 at 2.40 and 2 at 2.41 Å) [PdS₆ octahedron, angles 86 to 93°]", "S1": "2 Cu at 2.31 Å and 2 Pd at 2.41 Å", "S2": "4 Pd (2 at 2.40 and 2 at 2.60 Å)", "S3": "1 Cu at 2.25 Å and 3 Pd (2 at 2.37 and 1 at 2.39 Å)"}, "shortest_distances_of_other_pairs_Å": {"Cu–Cu": 3.08, "Pd–Pd": 3.41}, "lowest_mixture_of_other_formulas": [{"formula": "PdS2", "space_group": "Pbca", "share_of_atoms": 0.429, "formation_energy_eV_per_atom": -0.344, "structure_is_from": "the Materials Project"}, {"formula": "PdS", "space_group": "P4_2/m", "share_of_atoms": 0.286, "formation_energy_eV_per_atom": -0.467, "structure_is_from": "the Materials Project"}, {"formula": "CuS", "space_group": "R-3m", "share_of_atoms": 0.286, "formation_energy_eV_per_atom": -0.293, "structure_is_from": "our own calculations"}], "energy_above_that_mixture_meV_per_atom": 34}, "structure": {"cell": {"a": 6.818, "b": 10.387, "c": 6.971}, "sites": [["Cu", "4i", 0, 0.3518, 0], ["Pd", "4f", 0.25, 0.25, 0.5], ["Pd", "4k", 0, 0, 0.2474], ["S", "4g", 0.2477, 0, 0], ["S", "4h", 0.24, 0, 0.5], ["S", "8n", 0, 0.2298, 0.2664]], "relaxed_in": "r²SCAN", "before_relaxation": {"source": "a guess, made by putting other elements into another crystal's structure, and relaxing or resizing it with learned potentials", "space_group": "Cmmm", "cell": {"a": 6.887, "b": 10.22, "c": 7.054}, "sites": [["Cu", "4i", 0, 0.3576, 0], ["Pd", "4f", 0.25, 0.25, 0.5], ["Pd", "4k", 0, 0, 0.2471], ["S", "4g", 0.2411, 0, 0], ["S", "4h", 0.2335, 0, 0.5], ["S", "8n", 0, 0.2343, 0.2683]]}}, "notes_on_the_results": {"notes": ["The states at the Fermi level are averaged over about 0.1 eV. Its bands overlap so little that this average may be what gives it most of them, so they and the Sommerfeld coefficient are only rough.", "Through its 4 S, Cu shares an edge with 1 Cu, and corners with 10 Pd. Through its 6 S, Pd1 shares edges with 6 Pd, and corners with 4 Cu and 2 Pd (Pd–S–Pd 177°). Through its 6 S, Pd2 shares edges with 6 Pd, and corners with 6 Cu.", "The formation energy is relative to fcc Cu, fcc Pd (ferromagnetic in r²SCAN, unlike the real metal; the moments lower that metal by about 10 meV per Pd atom) and orthorhombic S₈.", "The CuS in the mixture lies 8 meV per atom below a measured form, which is in space group P6_3/mmc (COD 9009723).", "The relaxed crystal is itself among the listed phases, one built by analogy with a form of CuPt₂S₄.", "No lower state came from starting with parallel spins.", "It has no gap, as the valence and conduction bands overlap, by at least 0.20 eV."]}, "run_times": {"relaxation_and_ground_state": ["The learned potential PET-MAD, first guess at the structure, which DFT may not use (14 atoms): 21 s on 4 vCPUs (AMD EPYC).", "r²SCAN single point, 4 runs (14 atoms): from 13 s (128 k-points, light settings) to 39 s (128 k-points, spin-polarised, light settings) on 4 vCPUs (Intel Xeon), summing to 85 s.", "r²SCAN single point (14 atoms, 384 k-points): 14 s on 16 vCPUs (Intel Xeon).", "r²SCAN relaxation (14 atoms, 180 k-points, 6 steps): 19 s on 16 vCPUs (Intel Xeon).", "r²SCAN single point with band energies, 3 runs (14 atoms, 192 k-points): from 15 s (bands at 42 k-points) to 24 s (bands at 536 k-points) on 16 vCPUs (Intel Xeon), summing to 61 s.", "r²SCAN single point with band energies (14 atoms, 192 k-points, bands at 7 k-points): 14 s on 4 vCPUs (Intel Xeon).", "Together these used 33 vCPU-minutes."]}}